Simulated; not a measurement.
{"formula": "HfGa3", "space_group": "I4/mmm", "property": "optical response and colour of a metal", "method": {"name": "r²SCAN", "program": "dft", "known_error": "In our tests on 21 metals, its reflectance near 633 nm missed the measured one by 4 percentage points in the median, but by 19 to 28 in copper, TiN and AuAl₂, and in an earlier test by 38 in VN."}, "notes": ["The spectrum is that of independent particles, without local fields or spin–orbit coupling. The free electrons' damping isn't calculated, but taken as 0.1 eV. The transitions between bands are smeared by 0.1 eV, and their lifetimes, which would smooth peaks and dips, are left out.", "A reflectance is a flat surface's at normal incidence, and the colour is that of its mirror reflection in daylight. They and ε are means over polarisations. The film is free-standing and has that mean ε, and the sunlight is AM1.5G. The sphere is far smaller than the wavelength, and a value for a range is a mean over photon energy.", "The lowest plasmon is taken as the first energy at which ε₁ rises through zero with an ε₂ under 2, or under 5 if that zero is sharp. The strongest peak of energy loss can lie far higher. Over 8 eV ε₁ often grazes zero, so the plasmon can be many eV wide, and another zero could have counted. Its energy hasn't been tested against measurement.", "The remaining notes are on the crystal's structure and ground state.", "A crystal with this formula and space group has been made, but this one began from another, predicted structure, and needn't have the same arrangement of atoms."], "structure": {"cell": {"a": 3.926, "c": 17.338}, "sites": [["Hf", "4e", 0, 0, 0.1191], ["Ga", "4c", 0, 0.5, 0], ["Ga", "4d", 0, 0.5, 0.25], ["Ga", "4e", 0, 0, 0.3771]], "relaxed_in": "r²SCAN", "starting_structure": "a calculated one from the Alexandria database"}, "values": {"unscreened_plasma_energy_of_free_electrons_eV": 5.12, "least_unscreened_plasma_energy_over_polarisations_eV": 3.92, "polarisation_of_plasmon_and_onset": "across c", "lowest_plasmon_eV": 15.21, "interband_onset_eV": null, "reflectance_percent": {"450 nm": 63, "550 nm": 62, "633 nm": 60, "650 nm": 60}, "permittivity_at_633_nm": {"ε1": 8.6, "ε2": 36}, "interband_ε2": {"0.5 eV": 40, "0.75 eV": 25, "1 eV": 27, "1.25 eV": 31, "1.5 eV": 29, "2 eV": 36, "3 eV": 25, "5 eV": 11}, "colour_CIELAB": {"L*": 83, "a*": -1, "b*": -1, "C*": 1}, "sunlight_absorbed_by_an_opaque_piece_percent": 39, "daylight_through_a_10_nm_film_percent": 11, "width_of_hyperbolic_range_eV": 0.0, "absorption_of_a_small_sphere_in_water_um2_per_um3": {"400 to 700 nm": 8.1, "700 to 1350 nm": 3.9}, "mean_interband_ε2_from_800_to_2500_nm": 29}, "ground_state": {"method": "r²SCAN", "program": "dft", "energy_above_hull_meV_per_atom": 0, "magnetic_order": "none"}, "notes_on_the_results": {"notes": ["The free electrons' plasma energy is 5.12 eV (5.6 across c and 3.9 along c). The plasmon is given for light polarised across c, where the crystal conducts best. That polarisation's ε₁ first rises through zero at 1.04 eV, but with an ε₂ of 23 that is too damped to count as a plasmon. The lowest zero that is sharp, or has little loss, is the plasmon at 15.21 eV.", "Up to 8 eV, the mean ε₂ of the transitions between bands has a local peak of 37 at 2.1 eV. For light polarised across c, the ε₂ of the transitions between bands is already over 1 at 0.3 eV, the lowest energy that is looked at, so no onset is given. A clear window, in which it stays under 1 just above the plasmon, is looked for only where the plasmon lies under 5 eV.", "At 633 nm, depending on the polarisation, it reflects 59% across c and 62% along c, a contrast of 4 points by the unrounded values.", "The absorption of a small sphere of it in water has no strong, clear peak between 0.5 and 5 eV, but rises to 47 μm² per μm³ by 5 eV. The sphere's plasmon needs ε₁ near −3.5 and a small ε₂.", "From 0.47 eV to 1.03 eV, ε₁ is negative for one polarisation and positive for another, and that is the widest of several such stretches. But to count as hyperbolic it has to be larger in size than ε₂ in both, and no such range is 0.05 eV wide. Within that stretch it comes nearest at 0.84 eV, where ε is −20 + 22i across c and 26 + 42i along c."]}, "run_times": {"this_property": ["r²SCAN single point with independent-particle optics (8 atoms, 512 k-points, 117 bands, k·p interpolation between the k-points): 88 s on 4 vCPUs (Intel Xeon)."]}}